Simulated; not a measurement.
{"formula": "Cs4YNp3S8", "space_group": "R-3m", "property": "electric field gradients and quadrupole couplings", "method": {"name": "r²SCAN+rVV10", "program": "dft", "known_error": "In our tests on 74 crystals, none a known magnet or with a U, 83 quadrupole couplings lay typically 10% from the measured ones, but small ones can be far off, and in four salts with nearly degenerate d orbitals Fe's Mössbauer splittings were mostly 1.6 to 3 times too large."}, "notes": ["The gradients are for atoms at rest. Vzz is the tensor's principal value of largest size. A coupling is the size of eQVzz/h, for the isotope's tabulated quadrupole moment Q (Stone, IAEA, INDC(NDS)-0833, 2021). A site's number counts its element's sites in the structure's order.", "Spin–orbit coupling is left out, which can move the gradients at and beside Np. In our tests it moved some heavy elements' by next to nothing, and Bi's in Bi₂Se₃ by over half.", "The gradients are those of the magnetic state, whose order, uneven filling of the orbitals or slight distortion can give a site a gradient or an asymmetry that the structure's symmetry forbids. Where it makes a site's atoms differ, the largest is given. An NQR line leaves out the hyperfine field of that order, which would split it.", "The remaining notes are on the crystal's structure and ground state.", "A partly filled 5f shell has several states in r²SCAN, and a calculation can end in one that is up to 0.1 eV per atom above the lowest, with another gap and another ranking of the magnetic orders.", "The ground state's moments on neptunium are the spins alone, without the orbital moments that spin–orbit coupling brings. The real moments on neptunium, and their order, may be quite different, or they may vanish.", "r²SCAN puts the filled 5f levels of neptunium too high and the empty ones too low, so the real gap may be much wider than r²SCAN's.", "The ground state's two gaps alone don't show whether spin–orbit coupling has inverted the bands.", "With spin–orbit coupling a gap in r²SCAN+rVV10 is usually too narrow, unless the bands are inverted, so it needn't be nearer the real one than the gap without.", "r²SCAN+rVV10 can choose the wrong magnetic order, or give one to a crystal that really has none."], "caution": "The crystal's structure or ground state is in some doubt; see the notes after the results.", "values": {"sites": {"Cs1": {"Vzz_1e21_V_per_m2": -15.0, "asymmetry": 0.0, "isotope": "133Cs", "quadrupole_coupling_size_MHz": 1.24, "highest_NQR_line_MHz": 0.267}, "Cs2": {"Vzz_1e21_V_per_m2": -16.6, "asymmetry": 0.03, "isotope": "133Cs", "quadrupole_coupling_size_MHz": 1.38, "highest_NQR_line_MHz": 0.296}, "Y": {"Vzz_1e21_V_per_m2": 2.19, "asymmetry": 0.0}, "Np": {"Vzz_1e21_V_per_m2": null}, "S1": {"Vzz_1e21_V_per_m2": 0.67, "asymmetry": 0.0, "Vzz_axis": "along c", "isotope": "33S", "quadrupole_coupling_size_MHz": 1.12, "highest_NQR_line_MHz": 0.56}, "S2": {"Vzz_1e21_V_per_m2": 0.81, "asymmetry": 0.46, "Vzz_axis": "towards a neighbouring Y", "isotope": "33S", "quadrupole_coupling_size_MHz": 1.37, "highest_NQR_line_MHz": 0.707}}}, "structure": {"cell": {"a": 8.313, "c": 24.036}, "sites": [["Cs", "3a", 0, 0, 0], ["Cs", "9e", 0.5, 0, 0], ["Y", "3b", 0, 0, 0.5], ["Np", "9d", 0.5, 0, 0.5], ["S", "6c", 0, 0, 0.2284], ["S", "18h", 0.1637, 0.8363, 0.5615]], "relaxed_in": "r²SCAN+rVV10", "starting_structure": "a calculated one from the Alexandria database"}, "ground_state": {"method": "r²SCAN+rVV10", "program": "dft", "energy_above_hull_meV_per_atom": 0, "magnetic_order": "ferromagnetic", "kind_of_order_is_decided_in_this_method": false}, "notes_on_the_results": {"notes": ["In 10²¹ V/m², Vzz comes out as +18.8 (asymmetry 0.14) at Np. That isn't given as a value, since the f shell may be partly filled, and this calculation can't be relied on for which of its orbitals are filled.", "By Löwdin's projections, S1's p orbital along the axis of Vzz holds 1.54 electrons, and the two across it 1.56 each on average; S2's p orbital along the axis of Vzz holds 1.58 electrons, and the two across it 1.57 each on average. These counts move charge from anions to cations, so they compare only between sites with like neighbours, and to about 0.03 electron. In our tests an imbalance of under 0.2 electron followed the gradient poorly.", "The remaining notes are on the crystal's structure and ground state.", "The magnetic order is undecided, since the lowest states are too close to rank with confidence.", "The gap depends on the order: in r²SCAN+rVV10 and on the same k-points, another state, with opposed spins and no net moment, has a gap that is 0.13 eV wider."]}, "run_times": {"this_property": ["r²SCAN+rVV10 single point with electric field gradients (16 atoms, 98 k-points, spin-polarised): 3.3 min on 16 vCPUs (Intel Xeon).", "r²SCAN+rVV10 single point (16 atoms, 98 k-points, spin-polarised): 3.2 min on 16 vCPUs (Intel Xeon).", "Together these used 1.7 vCPU-hours."]}}